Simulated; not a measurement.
{"formula": "CaBi2SnO8", "space_group": "Cmmm", "property": "Mössbauer parameters", "of": {"nucleus": "119Sn"}, "method": {"name": "r²SCAN", "program": "dft", "known_error": "In our tests its isomer shifts missed 27 measured ones by 0.12 mm/s on average, and its splittings were typically a quarter off, and too large for tin(II)."}, "notes": ["The parameters are for atoms at rest. Velocities are for the γ ray of 23.87 keV. The splitting has the sign of eQVzz, for the excited level's tabulated quadrupole moment Q of −132 mb (Stone, IAEA, INDC(NDS)-0833, 2021).", "The isomer shift is against CaSnO₃ or SnO₂, from the density at the nucleus by a straight line that is fitted to the measured shifts of 27 sites. How well it ranks similar crystals hasn't been tested.", "Spin–orbit coupling is left out, which can move the gradients at and beside Bi and Sn. In our tests it moved some heavy elements' by next to nothing, and Bi's in Bi₂Se₃ by over half.", "The remaining notes are on the crystal's structure and ground state.", "The ground state's two gaps alone don't show whether spin–orbit coupling has inverted the bands.", "The gap of an oxide of Zn, Cd, In or tetravalent Sn in r²SCAN is often half the real one."], "structure": {"cell": {"a": 6.79, "b": 7.122, "c": 6.729}, "sites": [["Ca", "2a", 0, 0, 0], ["Bi", "4l", 0, 0.5, 0.2515], ["Sn", "2d", 0, 0, 0.5], ["O", "4i", 0, 0.3181, 0], ["O", "4j", 0, 0.3016, 0.5], ["O", "8o", 0.1976, 0, 0.2716]], "relaxed_in": "r²SCAN", "starting_structure": "a calculated one from the Alexandria database"}, "values": {"sites": {"Sn": {"isomer_shift_mm_per_s": 0.09, "quadrupole_splitting_mm_per_s": -0.88, "Vzz_1e21_V_per_m2": 10.5, "asymmetry": 0.18, "Vzz_axis": "along b (towards a neighbouring O)"}}}, "ground_state": {"method": "r²SCAN", "program": "dft", "energy_above_hull_meV_per_atom": 71, "magnetic_order": "none"}, "notes_on_the_results": {"notes": ["By Löwdin's projections, Sn's valence shell holds 0.81 s and 1.44 p electrons, of which the p orbital along the axis of Vzz holds 0.48 electrons, and the two across it 0.48 each on average. These counts move charge from anions to cations, so they compare only between sites with like neighbours, and to about 0.03 electron. In our tests an imbalance of under 0.2 electron followed the gradient poorly. In a few test crystals an s electron was worth about +3.6 mm/s of shift, and a p electron −0.4."]}, "run_times": {"this_property": ["r²SCAN single point with electric field gradients, 2 runs (12 atoms): 7 s (576 k-points) and 12 s (1,176 k-points) on 16 vCPUs (AMD EPYC).", "r²SCAN single point (12 atoms, 576 k-points): 12 s on 16 vCPUs (AMD EPYC).", "Together these used 8.3 vCPU-minutes."]}}